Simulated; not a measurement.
{"formula": "Ca2Cu5Zn12", "space_group": "R-3m", "property": "orbital make-up of the electronic states", "method": {"name": "r²SCAN, with Löwdin's projections of the states", "program": "our DFT code", "known_error": "In our tests on 61 crystals, our DFT code and VASP agreed within 0.05 eV on a centre and 1 point on a share nine times in ten, but another choice of orbitals often changes a share by 10 to 60% of itself, and typically moves a centre by 0.1 eV, or by 0.3 for an early metal's d and 0.7 for a metal's p."}, "notes": ["Our DFT code projects the states on free atoms' orbitals, made orthogonal by Löwdin's method, and our own script averages over energy, so counts and shares are approximate.", "A shell's centre is the mean energy of the middle 80% of its filled states, over all its element's atoms, and its marks are the means around their 10% and 90% points. Its count includes its share of the bonds, so a formally empty shell has one too.", "In our tests against measurement (in arXiv:1505.05245 and arXiv:2007.11150), r²SCAN put the d states of Zn and Cd 1.6 to 3.2 eV too high.", "Energies are from the Fermi level, and states are counted down to −12 eV, or −17 for Zn 3d. A shell may have gaps between its marks, so its centre is a mean and needn't be a level. Weight in a distant band can pull a mark far out, and the centre too.", "Densities of states are of both spins, and are converged to about 5%, except beside narrow peaks and in dips. Those at the Fermi level are averaged over about 0.1 eV, so beside a steep edge they take in its tail.", "The empty d shell of Ca is projected on for the shares, and not for the counts.", "The d shell of Ca is wide enough to take in part of the neighbours' states, so its weight at the Fermi level can be too high."], "caution": "Some of these results are doubtful; see the notes after them.", "values": {"filled_shells": {"Cu 3d": {"electrons_per_atom": 9.8, "centre_eV": -3.26, "lower_mark_eV": -4.2, "upper_mark_eV": -2.3}, "Zn 3d": {"electrons_per_atom": 10.0, "centre_eV": -7.63, "lower_mark_eV": -8.2, "upper_mark_eV": -7.1}}, "states_at_the_fermi_level_per_eV_per_atom": 0.3, "mean_states_per_eV_per_atom_in_ranges_from_the_fermi_level": {"−1.5 to 0 eV": 0.35, "−0.3 to 0 eV": 0.32, "0 to 0.3 eV": 0.27, "0 to 1.5 eV": 0.28}, "shares_at_the_fermi_level_percent": {"Ca 3d": 24, "Cu 3d": 6, "Zn 3d": 2, "the rest": 68}, "states_at_the_fermi_level_per_eV_per_atom_of_its_element": {"Ca 3d": 0.67, "Cu 3d": 0.072, "Zn 3d": 0.007}}, "structure": {"cell": {"a": 8.807, "c": 12.748}, "sites": [["Ca", "6c", 0, 0, 0.3401], ["Cu", "6c", 0, 0, 0.0997], ["Cu", "9d", 0.5, 0, 0.5], ["Zn", "18f", 0.2894, 0, 0], ["Zn", "18h", 0.1626, 0.8374, 0.1809]], "relaxed_in": "r²SCAN", "starting_structure": "a calculated one from the Alexandria database"}, "ground_state": {"method": "r²SCAN", "program": "our DFT code", "energy_above_hull_meV_per_atom": 3, "magnetic_order": "none"}, "notes_on_the_results": {"notes": ["Within 1.5 eV of the Fermi level the density of states, per eV and atom and averaged over about 0.1 eV, is highest (0.39) at −0.60 eV. Within 1.5 eV of the Fermi level it is lowest (0.17) at the upper end of that range.", "The rest of the states lies in shells that aren't named, such as most elements' outer s, or in no orbital, as between the atoms. At the Fermi level it is so large that the named shells are a poor description. Most metals' empty p shells aren't projected on, so their neighbours' counts and shares take in part of that weight."]}, "run_times": {"this_property": ["Our DFT code, r²SCAN single point with density of states, 2 runs (19 atoms, 6×6×6 k-mesh, 10×10×10 k-mesh for the density of states): 42 to 72 s each on 16 vCPUs.", "Of these, the runs added for the analysis of the shells (methods run: r²SCAN) used 19 vCPU-minutes.", "Of these, the runs added for the analysis of the Fermi level (methods run: r²SCAN) used 11 vCPU-minutes.", "A calculation may also rest on runs that weren't added for it."]}}